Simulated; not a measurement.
{"formula": "Y3SbO7", "space_group": "Cmcm", "property": "surface energy and band edges", "of": {"face": "(0 0 1)", "terminations": ["2 O, with YSb at 0.22 Å beneath it as cut", "Y2O3, with 2 O at 1.64 Å beneath it as cut"]}, "method": {"name": "r²SCAN on a slab, with HSE06 for the band edges that are marked so", "program": "dft", "known_error": "In our tests on ten faces, ionisation energies were on average 0.4 eV off in HSE06 and 0.8 in r²SCAN, and up to 1.1 and 1.7 too low (MgO), and seven faces' affinities 0.3 and 0.4 eV off on average, and up to 0.9 and 1.2; the surface energy is untested."}, "notes": ["The band edges are the crystal's own, and leave out the face's states in the gap, which either side may hold.", "The cut breaks 15.4 Y–O (2.27 to 2.40 Å) and 2.6 Sb–O (2.00 Å) bonds per nm², for the two new faces together.", "The slab's two sides differ, so its energy and stress are their means, and any pair of numbers is in the order of the terminations.", "The slab is bare and stoichiometric. A learned potential (PET-OMat) chose its cut and starting positions, from which r²SCAN relaxed it, with its middle held. A reconstruction may have been missed.", "The values leave out spin–orbit coupling.", "The remaining notes are on the crystal's structure and ground state.", "The gap in r²SCAN is typically 20 to 30% too narrow, by our tests."], "caution": "Some of these results are doubtful; see the notes after them.", "structure": {"cell": {"a": 7.422, "b": 10.495, "c": 7.462}, "sites": [["Y", "4a", 0, 0, 0], ["Y", "8g", 0.2343, 0.2656, 0.25], ["Sb", "4b", 0, 0.5, 0], ["O", "4c", 0, 0.1376, 0.25], ["O", "4c", 0, 0.4322, 0.25], ["O", "4c", 0, 0.8703, 0.25], ["O", "16h", 0.1959, 0.3755, 0.5299]], "relaxed_in": "r²SCAN", "starting_structure": "a calculated one from the Materials Project", "slab": {"atoms": 132, "thickness_A": 22.4, "surface_cell": {"a": 6.43, "b": 12.31, "gamma": 80.0}}}, "values": {"mean_surface_energy_J_per_m2": 1.37, "ionisation_energy_eV": [5.94, 4.77], "electron_affinity_eV": [2.1, 0.93], "ionisation_energy_hse06_eV": [6.62, 5.46], "electron_affinity_hse06_eV": [1.76, 0.6], "empty_surface_states_below_conduction_bottom_eV": 0.89, "mean_tensile_surface_stress_averaged_over_directions_N_per_m": 0.6, "outer_atoms_move_out_from_slab_middle_A": [{"O": {"least": -0.04, "greatest": 0.06}}, {"Y": -0.21, "O": {"least": -0.16, "greatest": 0.04}}]}, "ground_state": {"method": "r²SCAN", "program": "dft", "energy_above_hull_meV_per_atom": 0, "magnetic_order": "none"}, "notes_on_the_results": {"notes": ["Relaxing doubles the face's cell.", "It moves O atoms by up to 1.2 Å, so the values are of a face that has rearranged, and may no longer end as it was cut.", "The surface stress isn't converged with thickness: a thinner slab gives 0.8 N/m.", "The remaining notes are on the crystal's structure and ground state.", "Learned potentials relaxed some other structures of this formula and put them higher, and DFT didn't calculate them, so one may still be lower."]}, "run_times": {"this_property": ["The learned potential PET-OMat, first guess at the structure, which DFT may not use (22 atoms): 13 s on 4 vCPUs (AMD EPYC).", "The learned potential PET-OMat, screening and relaxations of candidate slabs, 4 runs: from 2.6 min (at most 200 atoms, 1 face) to 9.0 min (at most 128 atoms, 13 faces) on 16 vCPUs, summing to 19 min.", "r²SCAN relaxation in a fixed cell, 6 runs (cell with vacuum): from 25 s (44 atoms, 9 k-points, 5 steps) to 2.1 min (132 atoms, 6 k-points, 7 steps) on 16 vCPUs (AMD EPYC), summing to 6.9 min.", "r²SCAN single point, 11 runs: from 10 s (44 atoms, 32 k-points) to 99 s (132 atoms, 8 k-points, cell with vacuum) on 16 vCPUs (AMD EPYC), summing to 7.2 min.", "r²SCAN single point, 3 runs: from 10 s (22 atoms, 48 k-points) to 25 s (44 atoms, 4 k-points, cell with vacuum) on 4 vCPUs (AMD EPYC), summing to 48 s.", "r²SCAN single point with band energies, 3 runs (cell with vacuum): from 66 s (66 atoms, 12 k-points, bands at 20 k-points) to 3.1 min (132 atoms, 8 k-points, bands at 17 k-points) on 16 vCPUs (AMD EPYC), summing to 6.4 min.", "r²SCAN single point with band energies, 2 runs (22 atoms, bands at 1 k-point): 8 s (3×3×3 k-mesh) and 9 s (36 k-points) on 4 vCPUs (AMD EPYC).", "HSE06 single point with band energies (22 atoms, 3×3×3 k-mesh, bands at 1 k-point): 17 s on 16 vCPUs (AMD EPYC).", "HSE06 single point, 3 runs (cell with vacuum): from 44 s (44 atoms, 4 k-points) to 89 s (88 atoms, 2 k-points) on 16 vCPUs (AMD EPYC), summing to 3.5 min.", "Together these used 12 vCPU-hours.", "These runs were for 3 cuts of its faces together."]}}